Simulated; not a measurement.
{"formula": "Rb2SnAs2", "space_group": "Ibam", "property": "surface energy and band edges", "of": {"face": "(1 3 0)", "termination": "Rb, with half a plane of As at 1.11 Å and As at 2.56 Å beneath it as cut"}, "method": {"name": "r²SCAN+rVV10 on a slab, with HSE06 for the band edges that are marked so", "program": "dft", "known_error": "In our tests on ten faces, ionisation energies were on average 0.4 eV off in HSE06 and 0.8 in r²SCAN, and up to 1.1 and 1.7 too low (MgO), and seven faces' affinities 0.3 and 0.4 eV off on average, and up to 0.9 and 1.2; the surface energy is untested."}, "notes": ["The cut isn't flat, but goes round some atoms.", "The cut breaks 11.0 Rb–As (3.52 to 3.59 Å) bonds per nm², for the two new faces together.", "The slab is bare and stoichiometric. A learned potential (PET-OMat) chose its cut and starting positions, from which r²SCAN+rVV10 relaxed it, with its middle held. A reconstruction may have been missed.", "The values leave out spin–orbit coupling.", "The remaining notes are on the crystal's structure and ground state.", "The gap in r²SCAN+rVV10 is typically 20 to 30% too narrow, by our tests."], "structure": {"cell": {"a": 7.422, "b": 14.014, "c": 6.904}, "sites": [["Rb", "8j", 0.1599, 0.3548, 0], ["Sn", "4a", 0, 0, 0.25], ["As", "8j", 0.1826, 0.104, 0]], "relaxed_in": "r²SCAN+rVV10", "starting_structure": "a measured one from the Crystallography Open Database", "slab": {"atoms": 50, "thickness_A": 19.8, "surface_cell": {"a": 6.9, "b": 13.6, "gamma": 75.3}}}, "values": {"surface_energy_J_per_m2": 0.3, "ionisation_energy_eV": 2.58, "electron_affinity_eV": 1.37, "ionisation_energy_hse06_eV": 2.83, "electron_affinity_hse06_eV": 1.25, "gap_at_face_eV": 1.21, "tensile_surface_stress_averaged_over_directions_N_per_m": 0.2, "outer_atoms_move_out_from_slab_middle_A": {"Rb": -0.04}}, "ground_state": {"method": "r²SCAN+rVV10", "program": "dft", "energy_above_hull_meV_per_atom": 0, "magnetic_order": "none"}, "run_times": {"this_property": ["The learned potential PET-OMat, first guess at the structure, which DFT may not use (10 atoms): 7 s on 4 vCPUs (Intel Xeon).", "The learned potential PET-OMat, screening and relaxations of candidate slabs, 3 runs (at most 128 atoms): from 50 s (1 face) to 3.2 min (13 faces) on 16 vCPUs (Intel Xeon), summing to 5.0 min.", "r²SCAN+rVV10 relaxation in a fixed cell (20 atoms, 9 k-points, cell with vacuum, 4 steps): 18 s on 16 vCPUs (AMD EPYC).", "r²SCAN+rVV10 relaxation in a fixed cell, 2 runs (9 k-points, cell with vacuum): 39 s (20 atoms, 4 steps) and 2.0 min (30 atoms, 6 steps) on 4 vCPUs (Intel Xeon 6975P-C).", "r²SCAN+rVV10 single point, 6 runs: from 5 s (10 atoms, 36 k-points) to 1.8 min (30 atoms, 9 k-points, cell with vacuum) on 4 vCPUs, summing to 3.5 min.", "r²SCAN+rVV10 relaxation in a fixed cell, 3 runs (9 k-points, cell with vacuum): from 17 s (30 atoms, 2 steps) to 64 s (50 atoms, 5 steps) on 16 vCPUs (Intel Xeon), summing to 1.9 min.", "r²SCAN+rVV10 single point, 3 runs (9 k-points, cell with vacuum): from 15 s (30 atoms) to 45 s (50 atoms) on 16 vCPUs (Intel Xeon), summing to 81 s.", "r²SCAN+rVV10 single point, 3 runs (cell with vacuum): from 26 s (20 atoms, 4 k-points) to 37 s (30 atoms, 2 k-points) on 4 vCPUs (Intel Xeon), summing to 93 s.", "r²SCAN+rVV10 single point with band energies, 3 runs (9 k-points, cell with vacuum): from 33 s (30 atoms, bands at 13 k-points) to 66 s (50 atoms, bands at 15 k-points) on 16 vCPUs, summing to 2.2 min.", "r²SCAN+rVV10 single point with band energies, 2 runs (10 atoms, bands at 1 k-point): 7 s (3×3×3 k-mesh) and 8 s (48 k-points) on 4 vCPUs (Intel Xeon).", "HSE06 single point with band energies (10 atoms, 48 k-points, bands at 4 k-points): 35 s on 16 vCPUs (Intel Xeon).", "HSE06 single point, 3 runs (cell with vacuum): from 18 s (20 atoms, 4 k-points) to 39 s (30 atoms, 2 k-points) on 16 vCPUs (Intel Xeon), summing to 86 s.", "Together these used 3.9 vCPU-hours.", "These runs were for 3 cuts of its faces together."]}}